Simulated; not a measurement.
{"material": "amorphous Ti₀.₈Ga₀.₂O₁.₆₃N₀.₁₈ on 4H-SiC", "family": "amorphous insulators on GaN and silicon carbide", "design": {"channel": "4H-SiC", "host": "Ti", "guest": "Ga", "share": 0.2, "nitrogen": 0.1}, "what": "one periodic stack of amorphous Ti₀.₈Ga₀.₂O₁.₆₃N₀.₁₈ and 4H-SiC(0001), with two interfaces", "formula": "Ga7Ti28C120H24N7O68Si120", "method": "Quenched from the melt with the learned potential PET-MAD, and partly relaxed in r²SCAN with the channel's inner planes held. The barriers use this stack's line-up, HSE06 edges for the channel, and dielectric-dependent PBE0 edges for the vibrating glass. The channel is two mirrored halves, whose backs are capped with hydrogen and face each other across a gap.", "check_against_measurements": {"summary": "Barriers for holes were compared with 18 photoemission values from three groups, mostly of simple oxides on GaN. A change of insulator within one group's values was 0.63 eV off, against 1.03 eV for predicting no change, but among the metal oxides alone it was hardly better than predicting no change. Barriers for electrons failed the same check (1.6 eV off, no better than no change), and oxynitrides, the interface's own dipole and the other properties are unchecked.", "properties": {"barrier for holes": {"bar": "missed, with an error in a change of 0.63 eV, where 0.5 was allowed and predicting no change gives 1.03", "least_change_taken_as_resolved": "0.65 eV"}}, "failed": {"barrier for electrons": "an error in a change of 1.63 eV, against a bar of 0.50 and 1.60 for predicting no change"}}, "known_limit": "Against 12 measured cases on GaN and SiC, ten of this method's conduction edges were within about 0.8 eV, as often high as low. MgO's was about 3 eV too low, and that of an oxide of Al and Ti 1.5 eV too high. So a change in the barrier for electrons between insulators was no better than predicting none.", "caveats": ["By our own rule, a cell is partly crystallised if its cations' strongest Bragg peak is over half a perfect crystal's. Glassy ones have 0.15 to 0.4 of it, and some lie between.", "The hybrid's gaps of these glasses can miss those of real films by about 2 eV either way. Silica's is 9.9 eV against a measured 8.9 (Afanas'ev and Stesmans, 2000), and MgO's barriers on GaN are 2.3 eV for holes and 0.1 for electrons, against a measured 1.2 and 2.8 (Supardan and colleagues, 2019)."], "quench_ps": 13.8, "partly_crystallised": false, "strongest_bragg_peak_of_the_cations": 0.35, "barriers_ev": {"electrons": -0.424, "holes": 1.587}, "r2scan_gap_at_one_k_point_ev": 1.92, "largest_force_left_ev_angstrom": 0.103, "structure_from_learned_potential": {"lattice_angstrom": [[9.228, 5.328, 0.0], [-9.228, 5.328, 0.0], [0.0, 0.0, 43.995]], "sites_fractional": [["Si", 0.0038, 0.5046, 0.6235], ["Si", 0.173, 0.8366, 0.6227], ["Si", 0.0023, 0.9988, 0.6237], ["Si", 0.1691, 0.3296, 0.6258], ["Si", 0.3337, 0.6658, 0.6227], ["Si", 0.3356, 0.1671, 0.6216], ["Si", 0.4999, 0.5041, 0.6238], ["Si", 0.6712, 0.8338, 0.6226], ["Si", 0.5043, 0.0047, 0.6215], ["Si", 0.6728, 0.3357, 0.6221], ["Si", 0.8336, 0.6645, 0.6226], ["Si", 0.8351, 0.1663, 0.6217], ["C", 0.1696, 0.6689, 0.6084], ["C", 0.3365, 0.0016, 0.6074], ["C", 0.1669, 0.1657, 0.6091], ["C", 0.3315, 0.4979, 0.609], ["C", 0.5027, 0.8341, 0.6096], ["C", 0.5033, 0.3368, 0.6097], ["C", 0.6676, 0.6663, 0.6082], ["C", 0.8371, 0.0004, 0.6083], ["C", 0.67, 0.1687, 0.6072], ["C", 0.8374, 0.5016, 0.6079], ["C", 0.003, 0.8333, 0.6092], ["C", 0.0045, 0.3357, 0.6104], ["Si", 0.1668, 0.6669, 0.5657], ["Si", 0.3336, 0.0001, 0.5652], ["Si", 0.1661, 0.1665, 0.566], ["Si", 0.3324, 0.4991, 0.5661], ["Si", 0.5004, 0.8332, 0.566], ["Si", 0.5007, 0.3344, 0.5661], ["Si", 0.6665, 0.6663, 0.5657], ["Si", 0.8341, 0.9998, 0.5656], ["Si", 0.6671, 0.1671, 0.5651], ["Si", 0.8342, 0.5003, 0.5655], ["Si", 0.0005, 0.8334, 0.566], ["Si", 0.0014, 0.3342, 0.5665], ["C", 0.1667, 0.5, 0.5515], ["C", 0.3333, 0.8333, 0.5515], ["C", 0.1667, 1.0, 0.5515], ["C", 0.3333, 0.3333, 0.5515], ["C", 0.5, 0.6667, 0.5515], ["C", 0.5, 0.1667, 0.5515], ["C", 0.6667, 0.5, 0.5515], ["C", 0.8333, 0.8333, 0.5515], ["C", 0.6667, 1.0, 0.5515], ["C", 0.8333, 0.3333, 0.5515], ["C", 0.0, 0.6667, 0.5515], ["C", 0.0, 0.1667, 0.5515], ["Si", 0.1667, 0.5, 0.5084], ["Si", 0.3333, 0.8333, 0.5084], ["Si", 0.1667, 1.0, 0.5084], ["Si", 0.3333, 0.3333, 0.5084], ["Si", 0.5, 0.6667, 0.5084], ["Si", 0.5, 0.1667, 0.5084], ["Si", 0.6667, 0.5, 0.5084], ["Si", 0.8333, 0.8333, 0.5084], ["Si", 0.6667, 1.0, 0.5084], ["Si", 0.8333, 0.3333, 0.5084], ["Si", 0.0, 0.6667, 0.5084], ["Si", 0.0, 0.1667, 0.5084], ["C", 0.1667, 0.6667, 0.4941], ["C", 0.3333, 0.0, 0.4941], ["C", 0.1667, 0.1667, 0.4941], ["C", 0.3333, 0.5, 0.4941], ["C", 0.5, 0.8333, 0.4941], ["C", 0.5, 0.3333, 0.4941], ["C", 0.6667, 0.6667, 0.4941], ["C", 0.8333, 0.0, 0.4941], ["C", 0.6667, 0.1667, 0.4941], ["C", 0.8333, 0.5, 0.4941], ["C", 0.0, 0.8333, 0.4941], ["C", 0.0, 0.3333, 0.4941], ["Si", 0.1667, 0.6667, 0.4512], ["Si", 0.3333, 0.0, 0.4512], ["Si", 0.1667, 0.1667, 0.4512], ["Si", 0.3333, 0.5, 0.4512], ["Si", 0.5, 0.8333, 0.4512], ["Si", 0.5, 0.3333, 0.4512], ["Si", 0.6667, 0.6667, 0.4512], ["Si", 0.8333, 0.0, 0.4512], ["Si", 0.6667, 0.1667, 0.4512], ["Si", 0.8333, 0.5, 0.4512], ["Si", 0.0, 0.8333, 0.4512], ["Si", 0.0, 0.3333, 0.4512], ["C", 1.0, 0.5, 0.437], ["C", 0.1667, 0.8333, 0.437], ["C", 0.0, 0.0, 0.437], ["C", 0.1667, 0.3333, 0.437], ["C", 0.3333, 0.6667, 0.437], ["C", 0.3333, 0.1667, 0.437], ["C", 0.5, 0.5, 0.437], ["C", 0.6667, 0.8333, 0.437], ["C", 0.5, 1.0, 0.437], ["C", 0.6667, 0.3333, 0.437], ["C", 0.8333, 0.6667, 0.437], ["C", 0.8333, 0.1667, 0.437], ["Si", 1.0, 0.5, 0.394], ["Si", 0.1667, 0.8333, 0.394], ["Si", 0.0, 0.0, 0.394], ["Si", 0.1667, 0.3333, 0.394], ["Si", 0.3333, 0.6667, 0.394], ["Si", 0.3333, 0.1667, 0.394], ["Si", 0.5, 0.5, 0.394], ["Si", 0.6667, 0.8333, 0.394], ["Si", 0.5, 1.0, 0.394], ["Si", 0.6667, 0.3333, 0.394], ["Si", 0.8333, 0.6667, 0.394], ["Si", 0.8333, 0.1667, 0.394], ["C", 0.1667, 0.6667, 0.3796], ["C", 0.3333, 0.0, 0.3796], ["C", 0.1667, 0.1667, 0.3796], ["C", 0.3333, 0.5, 0.3796], ["C", 0.5, 0.8333, 0.3796], ["C", 0.5, 0.3333, 0.3796], ["C", 0.6667, 0.6667, 0.3796], ["C", 0.8333, 0.0, 0.3796], ["C", 0.6667, 0.1667, 0.3796], ["C", 0.8333, 0.5, 0.3796], ["C", 0.0, 0.8333, 0.3796], ["C", 0.0, 0.3333, 0.3796], ["H", 0.1667, 0.6667, 0.3553], ["H", 0.3333, 0.0, 0.3553], ["H", 0.1667, 0.1667, 0.3553], ["H", 0.3333, 0.5, 0.3553], ["H", 0.5, 0.8333, 0.3553], ["H", 0.5, 0.3333, 0.3553], ["H", 0.6667, 0.6667, 0.3553], ["H", 0.8333, 0.0, 0.3553], ["H", 0.6667, 0.1667, 0.3553], ["H", 0.8333, 0.5, 0.3553], ["H", 0.0, 0.8333, 0.3553], ["H", 0.0, 0.3333, 0.3553], ["Si", 0.0005, 0.5034, 0.9991], ["Si", 0.1659, 0.8333, 0.0012], ["Si", 0.0015, 0.0009, 0.9996], ["Si", 0.1674, 0.3359, 0.9996], ["Si", 0.3326, 0.6683, 0.0013], ["Si", 0.3346, 0.168, 0.0004], ["Si", 0.4983, 0.5038, 0.9991], ["Si", 0.6661, 0.8408, 0.9987], ["Si", 0.5003, 0.0034, 0.0004], ["Si", 0.6662, 0.3353, 0.0008], ["Si", 0.8341, 0.6689, 0.0], ["Si", 0.8359, 0.1702, 0.9983], ["C", 0.166, 0.6672, 0.0147], ["C", 0.3336, 0.0015, 0.0147], ["C", 0.1677, 0.1689, 0.0138], ["C", 0.3329, 0.5011, 0.0148], ["C", 0.4994, 0.8361, 0.0143], ["C", 0.4998, 0.3368, 0.0137], ["C", 0.6665, 0.671, 0.0124], ["C", 0.8353, 0.0036, 0.0134], ["C", 0.669, 0.1689, 0.0142], ["C", 0.8329, 0.5017, 0.0144], ["C", 0.9993, 0.8349, 0.0149], ["C", 0.0006, 0.3357, 0.0133], ["Si", 0.1662, 0.6664, 0.0574], ["Si", 0.3335, 0.0002, 0.0574], ["Si", 0.1667, 0.1671, 0.057], ["Si", 0.3331, 0.4998, 0.0574], ["Si", 0.5001, 0.8339, 0.0572], ["Si", 0.4999, 0.3341, 0.0571], ["Si", 0.6666, 0.6676, 0.0565], ["Si", 0.8337, 0.0007, 0.0567], ["Si", 0.6676, 0.167, 0.0571], ["Si", 0.8335, 0.5003, 0.0572], ["Si", 0.9996, 0.8336, 0.0574], ["Si", 0.9999, 0.3336, 0.0567], ["C", 0.1667, 0.5, 0.0714], ["C", 0.3333, 0.8333, 0.0714], ["C", 0.1667, 1.0, 0.0714], ["C", 0.3333, 0.3333, 0.0714], ["C", 0.5, 0.6667, 0.0714], ["C", 0.5, 0.1667, 0.0714], ["C", 0.6667, 0.5, 0.0714], ["C", 0.8333, 0.8333, 0.0714], ["C", 0.6667, 1.0, 0.0714], ["C", 0.8333, 0.3333, 0.0714], ["C", 0.0, 0.6667, 0.0714], ["C", 0.0, 0.1667, 0.0714], ["Si", 0.1667, 0.5, 0.1145], ["Si", 0.3333, 0.8333, 0.1145], ["Si", 0.1667, 1.0, 0.1145], ["Si", 0.3333, 0.3333, 0.1145], ["Si", 0.5, 0.6667, 0.1145], ["Si", 0.5, 0.1667, 0.1145], ["Si", 0.6667, 0.5, 0.1145], ["Si", 0.8333, 0.8333, 0.1145], ["Si", 0.6667, 1.0, 0.1145], ["Si", 0.8333, 0.3333, 0.1145], ["Si", 0.0, 0.6667, 0.1145], ["Si", 0.0, 0.1667, 0.1145], ["C", 0.1667, 0.6667, 0.1288], ["C", 0.3333, 0.0, 0.1288], ["C", 0.1667, 0.1667, 0.1288], ["C", 0.3333, 0.5, 0.1288], ["C", 0.5, 0.8333, 0.1288], ["C", 0.5, 0.3333, 0.1288], ["C", 0.6667, 0.6667, 0.1288], ["C", 0.8333, 0.0, 0.1288], ["C", 0.6667, 0.1667, 0.1288], ["C", 0.8333, 0.5, 0.1288], ["C", 0.0, 0.8333, 0.1288], ["C", 0.0, 0.3333, 0.1288], ["Si", 0.1667, 0.6667, 0.1717], ["Si", 0.3333, 0.0, 0.1717], ["Si", 0.1667, 0.1667, 0.1717], ["Si", 0.3333, 0.5, 0.1717], ["Si", 0.5, 0.8333, 0.1717], ["Si", 0.5, 0.3333, 0.1717], ["Si", 0.6667, 0.6667, 0.1717], ["Si", 0.8333, 0.0, 0.1717], ["Si", 0.6667, 0.1667, 0.1717], ["Si", 0.8333, 0.5, 0.1717], ["Si", 0.0, 0.8333, 0.1717], ["Si", 0.0, 0.3333, 0.1717], ["C", 1.0, 0.5, 0.1859], ["C", 0.1667, 0.8333, 0.1859], ["C", 0.0, 0.0, 0.1859], ["C", 0.1667, 0.3333, 0.1859], ["C", 0.3333, 0.6667, 0.1859], ["C", 0.3333, 0.1667, 0.1859], ["C", 0.5, 0.5, 0.1859], ["C", 0.6667, 0.8333, 0.1859], ["C", 0.5, 1.0, 0.1859], ["C", 0.6667, 0.3333, 0.1859], ["C", 0.8333, 0.6667, 0.1859], ["C", 0.8333, 0.1667, 0.1859], ["Si", 1.0, 0.5, 0.2289], ["Si", 0.1667, 0.8333, 0.2289], ["Si", 0.0, 0.0, 0.2289], ["Si", 0.1667, 0.3333, 0.2289], ["Si", 0.3333, 0.6667, 0.2289], ["Si", 0.3333, 0.1667, 0.2289], ["Si", 0.5, 0.5, 0.2289], ["Si", 0.6667, 0.8333, 0.2289], ["Si", 0.5, 1.0, 0.2289], ["Si", 0.6667, 0.3333, 0.2289], ["Si", 0.8333, 0.6667, 0.2289], ["Si", 0.8333, 0.1667, 0.2289], ["C", 0.1667, 0.6667, 0.2433], ["C", 0.3333, 0.0, 0.2433], ["C", 0.1667, 0.1667, 0.2433], ["C", 0.3333, 0.5, 0.2433], ["C", 0.5, 0.8333, 0.2433], ["C", 0.5, 0.3333, 0.2433], ["C", 0.6667, 0.6667, 0.2433], ["C", 0.8333, 0.0, 0.2433], ["C", 0.6667, 0.1667, 0.2433], ["C", 0.8333, 0.5, 0.2433], ["C", 0.0, 0.8333, 0.2433], ["C", 0.0, 0.3333, 0.2433], ["H", 0.1667, 0.6667, 0.2676], ["H", 0.3333, 0.0, 0.2676], ["H", 0.1667, 0.1667, 0.2676], ["H", 0.3333, 0.5, 0.2676], ["H", 0.5, 0.8333, 0.2676], ["H", 0.5, 0.3333, 0.2676], ["H", 0.6667, 0.6667, 0.2676], ["H", 0.8333, 0.0, 0.2676], ["H", 0.6667, 0.1667, 0.2676], ["H", 0.8333, 0.5, 0.2676], ["H", 0.0, 0.8333, 0.2676], ["H", 0.0, 0.3333, 0.2676], ["O", 0.8315, 0.77, 0.7776], ["Ti", 0.1671, 0.5616, 0.8063], ["N", 0.0171, 0.0086, 0.9602], ["O", 0.6597, 0.3281, 0.9634], ["O", 0.2459, 0.0714, 0.7118], ["O", 0.4853, 0.5199, 0.6604], ["Ti", 0.0354, 0.1993, 0.7685], ["O", 0.4285, 0.3208, 0.8207], ["O", 0.0661, 0.8398, 0.9087], ["O", 0.7345, 0.2338, 0.7601], ["Ga", 0.8133, 0.346, 0.849], ["O", 0.0104, 0.5287, 0.6608], ["N", 0.8259, 0.6589, 0.6617], ["Ti", 0.667, 0.0699, 0.7884], ["O", 0.3014, 0.6088, 0.8382], ["O", 0.1751, 0.3455, 0.9617], ["O", 0.6527, 0.9976, 0.7103], ["O", 0.323, 0.0516, 0.7942], ["O", 0.7002, 0.4296, 0.7864], ["Ti", 0.6991, 0.4999, 0.8916], ["Ti", 0.8324, 0.5052, 0.6874], ["O", 0.5273, 0.1614, 0.7057], ["Ti", 0.6255, 0.9843, 0.935], ["Ti", 0.5006, 0.8645, 0.7291], ["Ti", 0.3776, 0.5488, 0.6905], ["O", 0.6976, 0.3414, 0.6588], ["O", 0.5553, 0.7872, 0.8588], ["Ti", 0.5031, 0.2001, 0.9317], ["O", 0.3338, 0.0584, 0.9117], ["N", 0.152, 0.8263, 0.9624], ["O", 0.0026, 0.657, 0.7092], ["O", 0.7904, 0.9863, 0.9068], ["O", 0.5904, 0.8283, 0.7666], ["Ti", 0.3274, 0.5107, 0.9431], ["O", 0.8253, 0.7825, 0.7209], ["O", 0.7267, 0.2165, 0.8165], ["O", 0.1345, 0.8724, 0.7534], ["O", 0.3296, 0.6568, 0.9639], ["Ga", 0.3844, 0.3746, 0.753], ["O", 0.8533, 0.4962, 0.9113], ["O", 0.4854, 0.858, 0.9105], ["O", 0.8706, 0.9547, 0.8474], ["O", 0.3369, 0.1558, 0.9629], ["O", 0.9615, 0.5772, 0.7668], ["Ti", 0.328, 0.0321, 0.753], ["Ga", 0.7322, 0.8388, 0.8766], ["O", 0.3224, 0.6581, 0.6601], ["Ti", 0.3471, 0.0259, 0.684], ["O", 0.239, 0.2941, 0.7801], ["Ti", 0.4725, 0.7128, 0.8123], ["Ti", 0.3174, 0.9113, 0.8222], ["O", 0.3289, 0.6162, 0.7832], ["O", 0.9677, 0.476, 0.8235], ["O", 0.6605, 0.8673, 0.962], ["O", 0.5108, 0.0278, 0.6585], ["Ti", 0.9821, 0.6626, 0.9398], ["O", 0.4948, 0.9147, 0.8138], ["Ti", 0.1699, 0.9811, 0.9415], ["Ga", 0.1782, 0.2047, 0.6972], ["N", 0.9895, 0.5097, 0.9601], ["Ti", 0.8334, 0.8214, 0.6797], ["O", 0.7208, 0.6767, 0.8911], ["Ti", 0.9456, 0.0992, 0.9351], ["Ga", 0.8798, 0.9319, 0.8036], ["O", 0.4809, 0.5066, 0.9617], ["Ti", 0.638, 0.304, 0.7354], ["Ti", 0.6924, 0.1592, 0.6849], ["O", 0.2288, 0.0175, 0.8451], ["O", 0.8975, 0.2607, 0.8702], ["O", 0.333, 0.8542, 0.7086], ["N", 0.8339, 0.0635, 0.785], ["O", 0.0477, 0.1721, 0.7287], ["O", 0.4505, 0.242, 0.7519], ["O", 0.217, 0.5598, 0.7096], ["O", 0.3354, 0.3808, 0.7132], ["O", 0.1997, 0.8481, 0.66], ["Ti", 0.9815, 0.1534, 0.8671], ["O", 0.8046, 0.3236, 0.7068], ["O", 0.5069, 0.0149, 0.9631], ["Ti", 0.8651, 0.3998, 0.7861], ["O", 0.0363, 0.3754, 0.7791], ["O", 0.8445, 0.6702, 0.9626], ["N", 0.7049, 0.4415, 0.8523], ["O", 0.5334, 0.3539, 0.9105], ["Ti", 0.9615, 0.7285, 0.7483], ["Ti", 0.1724, 0.6725, 0.6896], ["N", 0.8417, 0.1757, 0.9579], ["O", 0.1882, 0.7473, 0.8063], ["O", 0.9942, 0.9854, 0.6616], ["O", 0.1777, 0.3187, 0.6632], ["O", 0.1329, 0.2288, 0.8416], ["O", 0.0736, 0.1733, 0.9038], ["O", 0.4742, 0.9889, 0.7574], ["O", 0.5155, 0.6963, 0.7149], ["O", 0.0702, 0.052, 0.793], ["O", 0.5479, 0.5419, 0.7611], ["Ga", 0.8244, 0.3407, 0.9413], ["O", 0.3285, 0.1547, 0.6585], ["Ti", 0.2384, 0.1724, 0.817], ["Ti", 0.3897, 0.7275, 0.8799], ["Ti", 0.6109, 0.4677, 0.8171], ["O", 0.7066, 0.4841, 0.7189], ["O", 0.5904, 0.6381, 0.8173], ["O", 0.8222, 0.1571, 0.6584], ["O", 0.6529, 0.1748, 0.9173], ["Ga", 0.2186, 0.934, 0.8818], ["Ti", 0.6662, 0.72, 0.7507], ["O", 0.6893, 0.8335, 0.6597], ["O", 0.2978, 0.8313, 0.8647], ["O", 0.326, 0.5625, 0.9037]]}, "structure_after_r2scan": {"lattice_angstrom": [[9.228, 5.328, 0.0], [-9.228, 5.328, 0.0], [0.0, 0.0, 43.995]], "sites_fractional": [["Si", 0.0018, 0.5025, 0.6234], ["Si", 0.1717, 0.8345, 0.6227], ["Si", 0.0023, 0.9996, 0.624], ["Si", 0.1683, 0.3298, 0.6253], ["Si", 0.3319, 0.6637, 0.6227], ["Si", 0.3335, 0.1655, 0.6222], ["Si", 0.4985, 0.5021, 0.6235], ["Si", 0.6707, 0.8325, 0.6229], ["Si", 0.503, 0.0034, 0.6215], ["Si", 0.6709, 0.334, 0.6224], ["Si", 0.832, 0.6632, 0.6228], ["Si", 0.8333, 0.1652, 0.6221], ["C", 0.168, 0.667, 0.6085], ["C", 0.3352, 0.0007, 0.6077], ["C", 0.1665, 0.1654, 0.6092], ["C", 0.3311, 0.4974, 0.6087], ["C", 0.5016, 0.8329, 0.61], ["C", 0.5016, 0.3346, 0.6099], ["C", 0.6664, 0.6652, 0.6083], ["C", 0.8364, 0.9999, 0.6087], ["C", 0.6688, 0.1676, 0.6074], ["C", 0.8356, 0.5, 0.6081], ["C", 0.0019, 0.8328, 0.6097], ["C", 0.0027, 0.3341, 0.6104], ["Si", 0.1666, 0.6665, 0.5657], ["Si", 0.3334, 1.0, 0.5653], ["Si", 0.166, 0.1664, 0.566], ["Si", 0.3323, 0.499, 0.5659], ["Si", 0.5003, 0.833, 0.5661], ["Si", 0.5003, 0.3338, 0.5662], ["Si", 0.6664, 0.6661, 0.5657], ["Si", 0.8341, 0.9998, 0.5658], ["Si", 0.667, 0.167, 0.5652], ["Si", 0.8338, 0.5001, 0.5656], ["Si", 0.0004, 0.8334, 0.5661], ["Si", 0.001, 0.3338, 0.5664], ["C", 0.1667, 0.5, 0.5515], ["C", 0.3333, 0.8333, 0.5515], ["C", 0.1667, 1.0, 0.5515], ["C", 0.3333, 0.3333, 0.5515], ["C", 0.5, 0.6667, 0.5515], ["C", 0.5, 0.1667, 0.5515], ["C", 0.6667, 0.5, 0.5515], ["C", 0.8333, 0.8333, 0.5515], ["C", 0.6667, 1.0, 0.5515], ["C", 0.8333, 0.3333, 0.5515], ["C", 0.0, 0.6667, 0.5515], ["C", 0.0, 0.1667, 0.5515], ["Si", 0.1667, 0.5, 0.5084], ["Si", 0.3333, 0.8333, 0.5084], ["Si", 0.1667, 1.0, 0.5084], ["Si", 0.3333, 0.3333, 0.5084], ["Si", 0.5, 0.6667, 0.5084], ["Si", 0.5, 0.1667, 0.5084], ["Si", 0.6667, 0.5, 0.5084], ["Si", 0.8333, 0.8333, 0.5084], ["Si", 0.6667, 1.0, 0.5084], ["Si", 0.8333, 0.3333, 0.5084], ["Si", 0.0, 0.6667, 0.5084], ["Si", 0.0, 0.1667, 0.5084], ["C", 0.1667, 0.6667, 0.4941], ["C", 0.3333, 0.0, 0.4941], ["C", 0.1667, 0.1667, 0.4941], ["C", 0.3333, 0.5, 0.4941], ["C", 0.5, 0.8333, 0.4941], ["C", 0.5, 0.3333, 0.4941], ["C", 0.6667, 0.6667, 0.4941], ["C", 0.8333, 0.0, 0.4941], ["C", 0.6667, 0.1667, 0.4941], ["C", 0.8333, 0.5, 0.4941], ["C", 0.0, 0.8333, 0.4941], ["C", 0.0, 0.3333, 0.4941], ["Si", 0.1667, 0.6667, 0.4512], ["Si", 0.3333, 0.0, 0.4512], ["Si", 0.1667, 0.1667, 0.4512], ["Si", 0.3333, 0.5, 0.4512], ["Si", 0.5, 0.8333, 0.4512], ["Si", 0.5, 0.3333, 0.4512], ["Si", 0.6667, 0.6667, 0.4512], ["Si", 0.8333, 0.0, 0.4512], ["Si", 0.6667, 0.1667, 0.4512], ["Si", 0.8333, 0.5, 0.4512], ["Si", 0.0, 0.8333, 0.4512], ["Si", 0.0, 0.3333, 0.4512], ["C", 1.0, 0.5, 0.437], ["C", 0.1667, 0.8333, 0.437], ["C", 0.0, 0.0, 0.437], ["C", 0.1667, 0.3333, 0.437], ["C", 0.3333, 0.6667, 0.437], ["C", 0.3333, 0.1667, 0.437], ["C", 0.5, 0.5, 0.437], ["C", 0.6667, 0.8333, 0.437], ["C", 0.5, 1.0, 0.437], ["C", 0.6667, 0.3333, 0.437], ["C", 0.8333, 0.6667, 0.437], ["C", 0.8333, 0.1667, 0.437], ["Si", 1.0, 0.5, 0.394], ["Si", 0.1667, 0.8333, 0.394], ["Si", 0.0, 0.0, 0.394], ["Si", 0.1667, 0.3333, 0.394], ["Si", 0.3333, 0.6667, 0.394], ["Si", 0.3333, 0.1667, 0.394], ["Si", 0.5, 0.5, 0.394], ["Si", 0.6667, 0.8333, 0.394], ["Si", 0.5, 1.0, 0.394], ["Si", 0.6667, 0.3333, 0.394], ["Si", 0.8333, 0.6667, 0.394], ["Si", 0.8333, 0.1667, 0.394], ["C", 0.1667, 0.6667, 0.3796], ["C", 0.3333, 0.0, 0.3796], ["C", 0.1667, 0.1667, 0.3796], ["C", 0.3333, 0.5, 0.3796], ["C", 0.5, 0.8333, 0.3796], ["C", 0.5, 0.3333, 0.3796], ["C", 0.6667, 0.6667, 0.3796], ["C", 0.8333, 0.0, 0.3796], ["C", 0.6667, 0.1667, 0.3796], ["C", 0.8333, 0.5, 0.3796], ["C", 0.0, 0.8333, 0.3796], ["C", 0.0, 0.3333, 0.3796], ["H", 0.1667, 0.6667, 0.3553], ["H", 0.3333, 0.0, 0.3553], ["H", 0.1667, 0.1667, 0.3553], ["H", 0.3333, 0.5, 0.3553], ["H", 0.5, 0.8333, 0.3553], ["H", 0.5, 0.3333, 0.3553], ["H", 0.6667, 0.6667, 0.3553], ["H", 0.8333, 0.0, 0.3553], ["H", 0.6667, 0.1667, 0.3553], ["H", 0.8333, 0.5, 0.3553], ["H", 0.0, 0.8333, 0.3553], ["H", 0.0, 0.3333, 0.3553], ["Si", 0.9983, 0.5006, 0.9992], ["Si", 0.1632, 0.8301, 0.0012], ["Si", 0.999, 0.9974, 0.9998], ["Si", 0.1654, 0.333, 0.9999], ["Si", 0.3307, 0.6654, 0.0013], ["Si", 0.3319, 0.1642, 0.0002], ["Si", 0.4967, 0.5005, 0.9993], ["Si", 0.664, 0.8375, 0.9989], ["Si", 0.4978, 0.9999, 0.0005], ["Si", 0.6638, 0.3316, 0.0005], ["Si", 0.8315, 0.6654, 0.0002], ["Si", 0.8336, 0.1665, 0.9981], ["C", 0.1646, 0.6649, 0.0147], ["C", 0.3314, 0.9986, 0.0146], ["C", 0.1659, 0.1661, 0.0137], ["C", 0.3314, 0.4987, 0.015], ["C", 0.4975, 0.8332, 0.0144], ["C", 0.4977, 0.3333, 0.0135], ["C", 0.6647, 0.6684, 0.0125], ["C", 0.8331, 0.0005, 0.0134], ["C", 0.6668, 0.1658, 0.014], ["C", 0.8303, 0.4985, 0.0144], ["C", 0.997, 0.8316, 0.015], ["C", 0.9985, 0.3329, 0.0133], ["Si", 0.166, 0.666, 0.0574], ["Si", 0.333, 0.9995, 0.0574], ["Si", 0.1665, 0.1666, 0.057], ["Si", 0.3329, 0.4994, 0.0574], ["Si", 0.4996, 0.8334, 0.0572], ["Si", 0.4994, 0.3334, 0.0569], ["Si", 0.6663, 0.6672, 0.0565], ["Si", 0.8333, 0.0003, 0.0567], ["Si", 0.6673, 0.1665, 0.057], ["Si", 0.8329, 0.4996, 0.0571], ["Si", 0.9992, 0.833, 0.0574], ["Si", 0.9994, 0.3331, 0.0567], ["C", 0.1667, 0.5, 0.0714], ["C", 0.3333, 0.8333, 0.0714], ["C", 0.1667, 1.0, 0.0714], ["C", 0.3333, 0.3333, 0.0714], ["C", 0.5, 0.6667, 0.0714], ["C", 0.5, 0.1667, 0.0714], ["C", 0.6667, 0.5, 0.0714], ["C", 0.8333, 0.8333, 0.0714], ["C", 0.6667, 1.0, 0.0714], ["C", 0.8333, 0.3333, 0.0714], ["C", 0.0, 0.6667, 0.0714], ["C", 0.0, 0.1667, 0.0714], ["Si", 0.1667, 0.5, 0.1145], ["Si", 0.3333, 0.8333, 0.1145], ["Si", 0.1667, 1.0, 0.1145], ["Si", 0.3333, 0.3333, 0.1145], ["Si", 0.5, 0.6667, 0.1145], ["Si", 0.5, 0.1667, 0.1145], ["Si", 0.6667, 0.5, 0.1145], ["Si", 0.8333, 0.8333, 0.1145], ["Si", 0.6667, 1.0, 0.1145], ["Si", 0.8333, 0.3333, 0.1145], ["Si", 0.0, 0.6667, 0.1145], ["Si", 0.0, 0.1667, 0.1145], ["C", 0.1667, 0.6667, 0.1288], ["C", 0.3333, 0.0, 0.1288], ["C", 0.1667, 0.1667, 0.1288], ["C", 0.3333, 0.5, 0.1288], ["C", 0.5, 0.8333, 0.1288], ["C", 0.5, 0.3333, 0.1288], ["C", 0.6667, 0.6667, 0.1288], ["C", 0.8333, 0.0, 0.1288], ["C", 0.6667, 0.1667, 0.1288], ["C", 0.8333, 0.5, 0.1288], ["C", 0.0, 0.8333, 0.1288], ["C", 0.0, 0.3333, 0.1288], ["Si", 0.1667, 0.6667, 0.1717], ["Si", 0.3333, 0.0, 0.1717], ["Si", 0.1667, 0.1667, 0.1717], ["Si", 0.3333, 0.5, 0.1717], ["Si", 0.5, 0.8333, 0.1717], ["Si", 0.5, 0.3333, 0.1717], ["Si", 0.6667, 0.6667, 0.1717], ["Si", 0.8333, 0.0, 0.1717], ["Si", 0.6667, 0.1667, 0.1717], ["Si", 0.8333, 0.5, 0.1717], ["Si", 0.0, 0.8333, 0.1717], ["Si", 0.0, 0.3333, 0.1717], ["C", 1.0, 0.5, 0.1859], ["C", 0.1667, 0.8333, 0.1859], ["C", 0.0, 0.0, 0.1859], ["C", 0.1667, 0.3333, 0.1859], ["C", 0.3333, 0.6667, 0.1859], ["C", 0.3333, 0.1667, 0.1859], ["C", 0.5, 0.5, 0.1859], ["C", 0.6667, 0.8333, 0.1859], ["C", 0.5, 1.0, 0.1859], ["C", 0.6667, 0.3333, 0.1859], ["C", 0.8333, 0.6667, 0.1859], ["C", 0.8333, 0.1667, 0.1859], ["Si", 1.0, 0.5, 0.2289], ["Si", 0.1667, 0.8333, 0.2289], ["Si", 0.0, 0.0, 0.2289], ["Si", 0.1667, 0.3333, 0.2289], ["Si", 0.3333, 0.6667, 0.2289], ["Si", 0.3333, 0.1667, 0.2289], ["Si", 0.5, 0.5, 0.2289], ["Si", 0.6667, 0.8333, 0.2289], ["Si", 0.5, 1.0, 0.2289], ["Si", 0.6667, 0.3333, 0.2289], ["Si", 0.8333, 0.6667, 0.2289], ["Si", 0.8333, 0.1667, 0.2289], ["C", 0.1667, 0.6667, 0.2433], ["C", 0.3333, 0.0, 0.2433], ["C", 0.1667, 0.1667, 0.2433], ["C", 0.3333, 0.5, 0.2433], ["C", 0.5, 0.8333, 0.2433], ["C", 0.5, 0.3333, 0.2433], ["C", 0.6667, 0.6667, 0.2433], ["C", 0.8333, 0.0, 0.2433], ["C", 0.6667, 0.1667, 0.2433], ["C", 0.8333, 0.5, 0.2433], ["C", 0.0, 0.8333, 0.2433], ["C", 0.0, 0.3333, 0.2433], ["H", 0.1667, 0.6667, 0.2676], ["H", 0.3333, 0.0, 0.2676], ["H", 0.1667, 0.1667, 0.2676], ["H", 0.3333, 0.5, 0.2676], ["H", 0.5, 0.8333, 0.2676], ["H", 0.5, 0.3333, 0.2676], ["H", 0.6667, 0.6667, 0.2676], ["H", 0.8333, 0.0, 0.2676], ["H", 0.6667, 0.1667, 0.2676], ["H", 0.8333, 0.5, 0.2676], ["H", 0.0, 0.8333, 0.2676], ["H", 0.0, 0.3333, 0.2676], ["O", 0.8163, 0.7433, 0.7769], ["Ti", 0.1575, 0.5344, 0.8069], ["N", 0.012, 0.0007, 0.9603], ["O", 0.657, 0.3208, 0.9631], ["O", 0.2373, 0.0524, 0.712], ["O", 0.4831, 0.513, 0.6603], ["Ti", 0.0248, 0.175, 0.767], ["O", 0.4173, 0.2937, 0.8195], ["O", 0.0616, 0.8298, 0.9085], ["O", 0.7234, 0.2102, 0.7592], ["Ga", 0.7982, 0.3172, 0.848], ["O", 0.0051, 0.5226, 0.6609], ["N", 0.8254, 0.6578, 0.6621], ["Ti", 0.6549, 0.0451, 0.7872], ["O", 0.288, 0.5819, 0.8395], ["O", 0.1733, 0.342, 0.9621], ["O", 0.6459, 0.9867, 0.7095], ["O", 0.3116, 0.0228, 0.7932], ["O", 0.685, 0.401, 0.7841], ["Ti", 0.6946, 0.4835, 0.8906], ["Ti", 0.8246, 0.4979, 0.6875], ["O", 0.5208, 0.152, 0.7067], ["Ti", 0.617, 0.9747, 0.9348], ["Ti", 0.4946, 0.8468, 0.7275], ["Ti", 0.3641, 0.5272, 0.6892], ["O", 0.6917, 0.3381, 0.6595], ["O", 0.5442, 0.7634, 0.8597], ["Ti", 0.497, 0.1901, 0.9317], ["O", 0.3289, 0.0484, 0.911], ["N", 0.1461, 0.8216, 0.9623], ["O", 0.9966, 0.6453, 0.709], ["O", 0.7762, 0.966, 0.9068], ["O", 0.585, 0.8097, 0.764], ["Ti", 0.3256, 0.5046, 0.9441], ["O", 0.8192, 0.7725, 0.7205], ["O", 0.7095, 0.1883, 0.8157], ["O", 0.1244, 0.8479, 0.7535], ["O", 0.3277, 0.6531, 0.964], ["Ga", 0.3692, 0.3504, 0.7519], ["O", 0.8483, 0.4846, 0.911], ["O", 0.475, 0.8437, 0.9109], ["O", 0.8604, 0.9338, 0.8468], ["O", 0.3316, 0.1478, 0.9625], ["O", 0.9458, 0.5519, 0.766], ["Ti", 0.3187, 0.0071, 0.7512], ["Ga", 0.7238, 0.821, 0.8766], ["O", 0.3159, 0.649, 0.6601], ["Ti", 0.3442, 0.0175, 0.6837], ["O", 0.225, 0.2665, 0.7792], ["Ti", 0.4591, 0.6833, 0.8147], ["Ti", 0.306, 0.8852, 0.8211], ["O", 0.3209, 0.59, 0.7846], ["O", 0.9536, 0.4487, 0.8227], ["O", 0.659, 0.8635, 0.9622], ["O", 0.5077, 0.0257, 0.6586], ["Ti", 0.9773, 0.6558, 0.9399], ["O", 0.4818, 0.8842, 0.813], ["Ti", 0.1638, 0.9747, 0.9408], ["Ga", 0.1665, 0.1833, 0.6942], ["N", 0.9872, 0.5058, 0.9603], ["Ti", 0.8352, 0.82, 0.6801], ["O", 0.7202, 0.6613, 0.8904], ["Ti", 0.9322, 0.0811, 0.9348], ["Ga", 0.8666, 0.9061, 0.8027], ["O", 0.4803, 0.5016, 0.962], ["Ti", 0.6313, 0.2969, 0.7378], ["Ti", 0.6874, 0.1535, 0.6858], ["O", 0.2193, 0.9933, 0.844], ["O", 0.8873, 0.2351, 0.8687], ["O", 0.327, 0.8459, 0.7087], ["N", 0.8246, 0.0418, 0.7844], ["O", 0.0394, 0.1508, 0.7271], ["O", 0.4386, 0.2201, 0.7525], ["O", 0.2105, 0.5498, 0.7097], ["O", 0.3232, 0.3595, 0.712], ["O", 0.1976, 0.8423, 0.6601], ["Ti", 0.9739, 0.1301, 0.866], ["O", 0.7986, 0.3184, 0.7078], ["O", 0.5014, 0.0076, 0.9631], ["Ti", 0.8583, 0.3757, 0.785], ["O", 0.0278, 0.3522, 0.7786], ["O", 0.841, 0.6644, 0.9627], ["N", 0.6947, 0.4181, 0.8511], ["O", 0.529, 0.344, 0.9103], ["Ti", 0.9496, 0.7071, 0.7478], ["Ti", 0.1666, 0.6614, 0.6891], ["N", 0.8374, 0.1685, 0.9574], ["O", 0.1744, 0.7174, 0.8062], ["O", 0.9997, 0.9921, 0.6625], ["O", 0.1793, 0.3217, 0.6629], ["O", 0.1251, 0.2034, 0.8407], ["O", 0.0607, 0.1482, 0.9034], ["O", 0.4657, 0.965, 0.7571], ["O", 0.5062, 0.6761, 0.7136], ["O", 0.0567, 0.0259, 0.7919], ["O", 0.5291, 0.5182, 0.7616], ["Ga", 0.8227, 0.3349, 0.9413], ["O", 0.3204, 0.1498, 0.6594], ["Ti", 0.227, 0.144, 0.8156], ["Ti", 0.3799, 0.7104, 0.8811], ["Ti", 0.5987, 0.4406, 0.8158], ["O", 0.7033, 0.4794, 0.7202], ["O", 0.5796, 0.6106, 0.8184], ["O", 0.8179, 0.1558, 0.6589], ["O", 0.6452, 0.162, 0.9169], ["Ga", 0.2148, 0.9191, 0.8815], ["Ti", 0.6512, 0.6942, 0.7489], ["O", 0.6918, 0.8312, 0.6599], ["O", 0.2877, 0.8105, 0.8646], ["O", 0.3172, 0.5459, 0.9043]]}, "definitions": "The barrier for holes is the channel's valence edge less the insulator's, and that for electrons is the insulator's conduction edge less the channel's. By our own rule, the glass's valence edge passes over one filled level for every 20 anions, which in oxides usually puts it 0.2 to 0.7 eV under the highest, and with nitrogen can put it further. Its conduction edge passes over up to as many empty levels that are spread over fewer than ten atoms.", "run_times": ["r²SCAN and HSE06 on the channel's crystal (8 atoms): 8 s on 16 vCPUs (Intel Xeon).", "melt, quench and vibrations of the glass with PET-MAD, 6 runs (112 atoms): 2,235 to 2,760 s each on 4 vCPUs (AMD EPYC).", "r²SCAN relaxation of the glass in the DFT code, 6 runs (112 atoms): 263 to 817 s each on 16 vCPUs (Intel Xeon).", "levels of the glass in the DFT code, once with HSE06 and twice with dielectric-dependent PBE0, 6 runs (112 atoms): 540 to 1,491 s each on 16 vCPUs (Intel Xeon).", "melt and quench of the insulator on the channel with PET-MAD, 10 runs (278 atoms): 1,010 to 2,592 s each on 16 vCPUs (AMD EPYC).", "r²SCAN relaxation of the stack in the DFT code, 10 runs (374 atoms): 169 to 728 s each on 16 vCPUs (Intel Xeon)."]}